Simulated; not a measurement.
{"formula": "Sr(IO3)2·H2O", "space_group": "C2/c", "property": "Bader charges", "method": {"name": "r²SCAN, with Bader's analysis of the density", "program": "our DFT code", "known_error": "In our tests on over 100 crystals, our DFT code's and VASP's mean charges of an element differed by 0.01 e in the median, and by about 0.3 e at most, in perchlorates, where our DFT code's match a calculation with all the electrons."}, "notes": ["Sites are numbered by element in the order of the structure's list, and are given only where an element's atoms differ by 0.05 e or more.", "A Bader charge is not an oxidation state: in a salt it's usually smaller, and in an alloy it also counts how the atoms share the space.", "Our own script averages the atoms' charges, and gives any maximum of the density on a bond between two like atoms of a non-metal or metalloid to those atoms.", "The values leave out spin–orbit coupling.", "The remaining notes are on the crystal's structure and ground state.", "The gap in r²SCAN is typically 20 to 30% too narrow, by our tests."], "values": {"mean_charges_e": {"Sr": 1.72, "H": 0.62, "I": 2.66, "O": -1.18}, "charges_of_unlike_sites_e": {"O1": -1.27, "O2": -1.18, "O3": -1.15, "O4": -1.17}, "mean_basin_volumes_Å3": {"Sr": 16.9, "H": 1.7, "I": 17.7, "O": 15.8}}, "structure": {"cell": {"a": 13.26, "b": 7.738, "c": 8.906, "beta": 133.09}, "sites": [["Sr", "4e", 0, 0.1589, 0.25], ["H", "8f", 0.0269, 0.2384, 0.8618], ["I", "8f", 0.1889, 0.4674, 0.704], ["O", "4e", 0, 0.8338, 0.25], ["O", "8f", 0.0816, 0.3372, 0.0926], ["O", "8f", 0.1437, 0.0667, 0.621], ["O", "8f", 0.183, 0.4132, 0.5001]], "relaxed_in": "r²SCAN", "starting_structure": "a measured one from the Crystallography Open Database"}, "ground_state": {"method": "r²SCAN", "program": "our DFT code", "energy_above_hull_meV_per_atom": 5, "magnetic_order": "none"}, "run_times": {"this_property": ["Our DFT code, r²SCAN single point with Bader charges (24 atoms, 5×5×5 k-mesh): 14 s on 16 vCPUs (AMD EPYC)."]}}